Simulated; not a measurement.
{"formula": "Cs2S3", "space_group": "Cmc2_1", "property": "piezoelectric response", "method": {"name": "r²SCAN+rVV10, from the Berry phases and stresses of strained cells, the Born charges and the vibrations at Γ, at 0 K, with the response to a field in r²SCAN", "program": "dft", "known_error": "In our tests of r²SCAN on three crystals like wurtzite, d₃₃ was 2 to 20% from the measured one, and a soft crystal's coefficients, or those whose electrons' and atoms' parts largely cancel, can be much further off."}, "notes": ["The coefficients are the independent ones of one domain, in Voigt's notation, with x along a and y in the plane of a and b. e is for a held strain, and d for a free crystal. Both change sign in the inverted crystal.", "The remaining notes are on the crystal's structure and ground state.", "The gap in r²SCAN+rVV10 is typically 20 to 30% too narrow, by our tests."], "values": {"largest_longitudinal_e_C_per_m2": 0.09, "largest_longitudinal_d_pC_per_N": 7.9, "largest_shear_d_pC_per_N": 15.9, "size_of_hydrostatic_d_pC_per_N": 0.8, "largest_longitudinal_g_mV_m_per_N": 142, "largest_thickness_coupling_k2_percent": 0.7, "largest_shear_thickness_coupling_k2_percent": 1.6, "largest_clamped_film_e31f_C_per_m2": 0.17, "largest_harvesting_figure_GPa": 0.53, "e_C_per_m2": {"e15": 0.09, "e24": 0.02, "e31": -0.12, "e32": 0.02, "e33": 0.09}, "d_pC_per_N": {"d15": 9.5, "d24": 3.7, "d31": -11.5, "d32": 4.4, "d33": 7.9}, "elastic_constants_GPa": {"C11": 23.6, "C12": 15.3, "C13": 10.4, "C22": 24.0, "C23": 11.2, "C33": 20.2, "C44": 6.7, "C55": 9.8, "C66": 11.9}}, "structure": {"cell": {"a": 7.619, "b": 11.006, "c": 7.957}, "sites": [["Cs", "4a", 0, 0.0704, 0], ["Cs", "4a", 0, 0.3983, 0.7738], ["S", "4a", 0, 0.2938, 0.3053], ["S", "8b", 0.2204, 0.3346, 0.1599]], "relaxed_in": "r²SCAN+rVV10", "starting_structure": "a measured one from the Crystallography Open Database"}, "ground_state": {"method": "r²SCAN+rVV10", "program": "dft", "energy_above_hull_meV_per_atom": 0, "magnetic_order": "none"}, "notes_on_the_results": {"notes": ["The longitudinal e is largest in size along c, at +0.09 C/m². Of that, −0.04 comes from the electrons with the atoms held, and +0.13 from the atoms' shifts, to which the vibration at 98 cm⁻¹ (72% S and 28% Cs, by kinetic energy) gives +0.16.", "A plate's most nearly longitudinal thickness vibration has a coupling k² of up to 0.7%, with the plate's normal along c. Along it, the static permittivity with the cell held is 6.0, and the stiffness against stretching is 20 GPa. A shear thickness vibration's k² is up to 1.6%, with the normal along (x, y, z) = (0.75, 0.00, 0.66). Its motion is along (x, y, z) = (−0.65, 0.00, 0.76), with an e of 0.08 C/m² in size and a stiffness at zero field of 5.8 GPa. The static permittivity along that normal is 7.6.", "In a film that its substrate holds in the plane, the transverse coefficient e₃₁,f, which is the charge on its faces for a stretch in the plane, is up to 0.17 C/m² in size, with the film's normal along c. With that normal, e₃₁,f is −0.17 C/m² for a stretch along (x, y, z) = (1.00, 0.00, 0.00), against −0.03 for one across that. Of the −0.17, +0.07 comes from the electrons with the atoms held, and −0.24 from the atoms' shifts, to which the vibration at 98 cm⁻¹ (72% S and 28% Cs, by kinetic energy) gives −0.27. The harvesting figure e₃₁,f²/ε is up to 0.53 GPa, with the normal along c, where the film's relative permittivity is 6.0.", "In size, the largest longitudinal d is 7.9 pC/N, along c. The largest voltage coefficient g of a plate with electrodes on its faces, which is d over the free crystal's permittivity, both along its normal, is 142 mV m/N, along c. The largest shear coefficient of any cut is 15.9 pC/N in size, with the field along c, and the shear in the plane normal to the field. The hydrostatic coefficient, which is the polarisation that an equal pressure on all sides gives, is 0.8 pC/N in size. For a field along the polar axis, in whichever sense gives the larger result, the least of the three principal strain coefficients is −7.9 pC/N."]}, "run_times": {"this_property": ["r²SCAN+rVV10 finite-difference Γ-point phonons with their ground state (10 atoms, 48 k-points): 1.7 min on 4 vCPUs (AMD EPYC 9R45).", "r²SCAN DFPT permittivity and Born charges with their ground state (10 atoms, 48 k-points, further k-points of its own for the field's response): 23 s on 16 vCPUs (AMD EPYC).", "r²SCAN+rVV10 single point with Berry-phase polarisation (10 atoms, 5×5×5 k-mesh): 12 s on 4 vCPUs (AMD EPYC).", "r²SCAN+rVV10 single point with Berry-phase polarisation, 6 runs (10 atoms, 5×5×5 k-mesh): 5 to 8 s each on 16 vCPUs (AMD EPYC), summing to 38 s.", "Together these used 24 vCPU-minutes."]}}